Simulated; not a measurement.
{"formula": "Cs3RbTe2", "space_group": "P-4m2", "property": "refractive index and optical absorption", "method": {"name": "r²SCAN+rVV10 by independent particles, moved to HSE06's gap, without excitons, local fields, phonons or spin–orbit coupling", "program": "dft", "known_error": "In our tests on 54 crystals with direct gaps over 1.2 eV, it missed the refractive index measured below the gap by 3% on average, while Abbe numbers were about a quarter too high, and absorption near the edge was often only half the measured."}, "notes": ["If p, d or f levels of Te form a band edge, spin–orbit coupling mixes them, which can brighten a weak or forbidden transition, though not one that parity forbids.", "The onsets share the error of HSE06's gap. In our tests on 150 semiconductors to which it gave 1 to 4 eV, HSE06 missed the measured gap by 0.3 eV on average, and was up to about 1 eV too narrow in ionic ones.", "The remaining notes are on the crystal's structure and ground state.", "The gap in r²SCAN+rVV10 is typically 20 to 30% too narrow, by our tests.", "With spin–orbit coupling a gap in r²SCAN+rVV10 is usually too narrow, so it needn't be nearer the real one than the gap without."], "caution": "Some of these results are doubtful; see the notes after them.", "structure": {"cell": {"a": 6.205, "c": 8.771}, "sites": [["Cs", "1a", 0, 0, 0], ["Cs", "1b", 0.5, 0.5, 0], ["Cs", "1c", 0.5, 0.5, 0.5], ["Rb", "1d", 0, 0, 0.5], ["Te", "2g", 0, 0.5, 0.2564]], "relaxed_in": "r²SCAN+rVV10", "starting_structure": "a calculated one from the Open Quantum Materials Database"}, "values": {"refractive_index_at_long_wavelengths": 1.9, "electronic_permittivity": 3.6, "refractive_index_at_589_nm": 2.02, "birefringence_at_long_wavelengths": 0.001, "birefringence_at_589_nm": 0.001, "abbe_number": null, "onset_of_direct_absorption_at_1_per_μm_eV": 3.04, "onset_above_band_gap_eV": 0.49, "onset_of_direct_absorption_at_10_per_μm_eV": 3.47, "direct_absorption_at_589_nm_per_μm": 0, "efficiency_of_an_ideal_solar_cell_0.5_μm_thick_by_direct_absorption_percent": 3.4}, "ground_state": {"method": "r²SCAN+rVV10", "program": "dft", "energy_above_hull_meV_per_atom": 34, "magnetic_order": "none"}, "notes_on_the_results": {"notes": ["Every transition is moved up by 0.53 eV, which makes the least direct gap 2.63 eV, as in HSE06. The band gap in HSE06 is 2.56 eV, and without phonons nothing is absorbed between the two.", "The transition across r²SCAN+rVV10's least direct gap, at Γ, is forbidden or nearly so: its Kane energy 2|p|²/m is under 0.01 eV. The first transition at that point whose mean Kane energy is 1 eV or more lies 0.41 eV higher.", "Direct absorption that is under 1 per μm, but can still matter in a thick piece, begins at the least direct gap of 2.63 eV.", "Up to 10 eV, the mean ε₂, smoothed by 0.1 eV, has peaks of 6.0 at 3.9 eV, 6.9 at 5.0 eV, 4.4 at 7.3 eV and 0.85 at 9.6 eV.", "The mean index rises by 0.1166 from 656 to 486 nm, for an Abbe number of 8.7, which doesn't count, since the crystal absorbs at or near those wavelengths.", "Sunlight (AM1.5G) offers 5.5 mA/cm² above the band gap of 2.56 eV, of which a film 500 nm thick on a mirror, with no reflection at its front, absorbs 1.7 by direct transitions. With only the radiative loss of a perfect absorber with that gap, a film's efficiency would be 3.4%.", "Spin–orbit coupling, which is left out, narrows the least direct gap by 0.19 eV, and may move the onsets by as much."]}, "run_times": {"this_property": ["HSE06 single point with band energies (6 atoms, 32 k-points, bands at 2 k-points): 31 s on 16 vCPUs (Intel Xeon).", "r²SCAN+rVV10 single point with independent-particle optics (6 atoms, 64 k-points, 89 bands, k·p interpolation between the k-points): 63 s on 4 vCPUs (Intel Xeon).", "r²SCAN+rVV10 single point with independent-particle optics (6 atoms, 64 k-points, 1 k-point for the optics, 17 empty bands): 34 s on 4 vCPUs (Intel Xeon).", "Together these used 15 vCPU-minutes."]}}